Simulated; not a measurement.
{"formula": "K2ZnHfO4", "space_group": "I-4", "property": "orbital make-up of the electronic states", "method": {"name": "r²SCAN, with Löwdin's projections of the states", "program": "our DFT code", "known_error": "In our tests on 61 crystals, our DFT code and VASP agreed within 0.05 eV on a centre and 1 point on a share nine times in ten, but another choice of orbitals often changes a share by 10 to 60% of itself, and typically moves a centre by 0.1 eV, or by 0.3 for an early metal's d and 0.7 for a metal's p."}, "notes": ["Our DFT code projects the states on free atoms' orbitals, made orthogonal by Löwdin's method, and our own script averages over energy, so counts and shares are approximate.", "A shell's centre is the mean energy of the middle 80% of its filled states, over all its element's atoms, and its marks are the means around their 10% and 90% points. Its count includes its share of the bonds, so a formally empty shell has one too.", "What a shell has below the lowest energy that is counted, as in the 2s bands of N, O and F, is left out, so its count can be short.", "In our tests against measurement (in arXiv:1505.05245 and arXiv:2007.11150), r²SCAN put the d states of Zn and Cd 1.6 to 3.2 eV too high.", "Energies are from the valence-band top, and states are counted down to −12 eV, or −17 for K 3p and Zn 3d. A shell may have gaps between its marks, so its centre is a mean and needn't be a level. Weight in a distant band can pull a mark far out, and the centre too.", "The shares of the highest filled and the lowest empty state are means over any states that are degenerate with them. Those within 0.3 eV can differ, since a flatter band nearby can outweigh that state.", "These states are calculated without spin–orbit coupling, which would split Hf 5d.", "The remaining notes are on the crystal's structure and ground state.", "The gap in r²SCAN is typically 20 to 30% too narrow, by our tests."], "caution": "Some of these results are doubtful; see the notes after them.", "values": {"filled_shells": {"K 3p": {"electrons_per_atom": 6.0, "centre_eV": -12.22, "lower_mark_eV": -12.4, "upper_mark_eV": -12.0}, "Zn 3d": {"electrons_per_atom": 10.0, "centre_eV": -3.98, "lower_mark_eV": -4.5, "upper_mark_eV": -1.2}, "Hf 5d": {"electrons_per_atom": 1.9, "centre_eV": -2.18, "lower_mark_eV": -4.1, "upper_mark_eV": -1.1}, "O 2p": {"electrons_per_atom": 5.1, "centre_eV": -1.61, "lower_mark_eV": -3.8, "upper_mark_eV": -0.4}}, "shares_within_0.3_eV_of_the_valence_band_top_percent": {"O 2p": 80, "Zn 3d": 15, "Hf 5d": 1, "the rest": 4}, "shares_within_0.3_eV_of_the_conduction_band_bottom_percent": {"O 2p": 3, "Hf 5d": 1, "the rest": 96}, "shares_of_the_highest_filled_state_percent": {"O 2p": 80, "Zn 3d": 16, "the rest": 3}, "shares_of_the_lowest_empty_state_percent": {"O 2p": 2, "the rest": 98}}, "structure": {"cell": {"a": 5.806, "c": 8.06}, "sites": [["K", "2a", 0, 0, 0], ["K", "2c", 0, 0.5, 0.25], ["Zn", "2b", 0, 0, 0.5], ["Hf", "2d", 0, 0.5, 0.75], ["O", "8g", 0.1454, 0.257, 0.6194]], "relaxed_in": "r²SCAN", "starting_structure": "a calculated one from the Alexandria database"}, "ground_state": {"method": "r²SCAN", "program": "our DFT code", "energy_above_hull_meV_per_atom": 55, "magnetic_order": "none"}, "notes_on_the_results": {"notes": ["The highest energy at which K 3p holds most of the states is −12.03 eV, and the next band begins 2.65 eV above that.", "The rest of the states lies in shells that aren't named, such as most elements' outer s, or in no orbital, as between the atoms. At the conduction-band bottom it is so large that the named shells are a poor description. Most metals' empty p shells aren't projected on, so their neighbours' counts and shares take in part of that weight."]}, "run_times": {"this_property": ["Our DFT code, r²SCAN single point with density of states (8 atoms, 6×6×6 k-mesh, 14×14×14 k-mesh for the density of states): 48 s on 16 vCPUs (Intel Xeon)."]}}